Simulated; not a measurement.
{"formula": "IrSbXeF12", "space_group": "Cc", "property": "altermagnetism and spin splitting", "method": {"name": "r²SCAN+rVV10", "program": "dft", "known_error": "Its classing of a given order agreed with a second analysis for all 137 antiferromagnets in our tests, and r²SCAN overstated the largest splitting by 40% in the one metal that we set against photoemission (Yang et al., arXiv:2405.12575)."}, "notes": ["These values belong to the calculated collinear order, which may well not be the real one, and another order would have others.", "The remaining notes are on the crystal's structure and ground state.", "The ground state's two gaps alone don't show whether spin–orbit coupling has inverted the bands.", "Without a U, the gap in r²SCAN+rVV10 of a compound with moments on an open d shell can be several times too narrow.", "With spin–orbit coupling a gap in r²SCAN+rVV10 is usually too narrow, unless the bands are inverted, so it needn't be nearer the real one than the gap without.", "The magnetic orders were compared without spin–orbit coupling, which is strong on Ir, and can change which is lowest.", "r²SCAN+rVV10 can choose the wrong magnetic order, or give one to a crystal that really has none."], "caution": "The crystal's structure or ground state is in some doubt; see the notes after the results.", "values": {"is_altermagnet": true, "largest_spin_moment_within_a_sphere_μB": 0.85, "wave_type": "d", "mean_splitting_in_the_top_1_eV_of_filled_states_eV": 0.001, "mean_splitting_in_the_bottom_1_eV_of_empty_states_eV": 0.0, "largest_splitting_in_those_filled_states_eV": 0.004, "is_clearly_below_other_sorts_of_order": false, "best_other_order_less_best_altermagnet_meV_per_magnetic_atom": null}, "structure": {"cell": {"a": 5.693, "b": 20.453, "c": 7.958, "beta": 89.72}, "sites": [["Ir", "4a", 0, 0.2504, 0], ["Sb", "4a", 0.2447, 0.416, 0.4169], ["Xe", "4a", 0.2448, 0.0848, 0.4175], ["F", "4a", 0.0132, 0.3908, 0.2635], ["F", "4a", 0.0139, 0.4247, 0.584], ["F", "4a", 0.2193, 0.3177, 0.0054], ["F", "4a", 0.2383, 0.1885, 0.9838], ["F", "4a", 0.2394, 0.4948, 0.8615], ["F", "4a", 0.2409, -0.0008, 0.3183], ["F", "4a", 0.2403, 0.1859, 0.5223], ["F", "4a", 0.2524, 0.3193, 0.4897], ["F", "4a", 0.4717, 0.392, 0.2572], ["F", "4a", 0.4788, 0.428, 0.5791], ["F", "4a", 0.4769, 0.2412, 0.2705], ["F", "4a", 0.4941, 0.2587, 0.7299]], "relaxed_in": "r²SCAN+rVV10", "starting_structure": "a calculated one from the Materials Project"}, "ground_state": {"method": "r²SCAN+rVV10", "program": "dft", "energy_above_hull_meV_per_atom": 39, "magnetic_order": "antiferromagnetic"}, "notes_on_the_results": {"notes": ["In the calculated order, spins are opposed in all of the Ir–Ir pairs at 4.88 Å and in all at 4.90 Å. The real crystal's pattern can be another.", "It is an altermagnet, of d-wave type. No translation or inversion takes one spin's atoms to the other's, but a glide reflection does. So the two spins' bands are split, with a sign that changes across two surfaces through Γ. Of the orders that were searched, the best that isn't an altermagnet came out no higher than it. That compares the best order of each sort on the structure and k-points of the search's rougher runs, and so leaves out what each gains by relaxing. The two oppose about the same shares of the near pairs of spins, so a list of orders by those shares may show them as one. An order that alternates from cell to cell is no altermagnet. For each of the 5 distinct ways to double the cell, the one that is most like this order was also run, with no atom moved from this order's own relaxed structure. The lowest of those, which alternates across the (010) planes, lies within 1 meV per Ir of it, which is too close to rank.", "The splittings leave out spin–orbit coupling, and are between each band and the same band of the other spin at its k-point. A mean splitting is over a mesh of 251 k-points that is skewed to keep off the planes where symmetry allows no splitting. Bands are paired in order of energy, which understates a splitting where they cross. Spin–orbit coupling can quench or turn the moments of Ir, so the real order is unsure.", "The remaining notes are on the crystal's structure and ground state.", "The crystal's relaxation moved far from the starting structure."]}, "run_times": {"this_property": ["r²SCAN+rVV10 single point with band energies (30 atoms, 108 k-points, bands at 125 k-points, spin-polarised): 2.5 min on 16 vCPUs (Intel Xeon).", "r²SCAN+rVV10 single point, 6 runs (spin-polarised): from 49 s to 94 s (both of those: 60 atoms, 24 k-points) on 16 vCPUs (Intel Xeon), summing to 6.6 min.", "Together these used 2.4 vCPU-hours."]}}